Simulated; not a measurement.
{"material": "amorphous SiO₂/largely crystalline HfO₂ with an oxide layer of 50% Tb and 50% Tm", "family": "dipole layers between amorphous silica and largely crystalline hafnia", "design": {"dopant": "Tb", "codopant": "Tm", "share": 50}, "added_cations_1e14_per_cm2": {"Tb": 3.63, "Tm": 3.63}, "method": "Learned potentials made this structure. NEP89 quenched the two films, and PET-MAD relaxed them, and then, with every mass set to 25 u, melted the middle of the stack at 5000 K, held it at 3200 K for 4.5 ps, cooled it to 1400 K in 9 ps and then to 100 K, and relaxed it. r²SCAN in our DFT code at 500 eV (PAW, Γ point, dipole correction) then relaxed it for up to 12 steps, towards 0.12 eV/Å. Atoms tagged 0 stayed where the potentials put them, and those tagged 2 moved as one body. The undoped stacks' and crystalline oxides' values were calculated beforehand in our DFT code, with the same PAW files. A threshold shift is the vacuum step of a blank, which is the same stack with a layer of HfO₂, less this stack's. The learned potential is poor for open 4f shells, so it melted Y in place of Tb, and only the DFT relaxation tells the two apart. There Tb is trivalent, with its 4f electrons held in the core, so their levels are left out of the gap. The learned potential is poor for open 4f shells, so it melted Lu in place of Tm, and only the DFT relaxation tells the two apart. There Tm is trivalent, with its 4f electrons held in the core, so their levels are left out of the gap.", "check_against_measurements": "This method missed its check: for six elements, differences between mean shifts were 0.32 V off, where 0.25 was allowed and predicting no change gives 0.44. That supports a large change's direction, and not its size. The other quantities are unchecked. No measured shift was compared for Tb. No measured shift was compared for Tm.", "limits": "There is no silicon channel, gate metal or fixed charge, and the layer was put at the interface by hand. The potentials have no explicit long-range electrostatics. PET-MAD's energies favour large dipoles more than r²SCAN's do, so it probably exaggerates differences between layers. The slab's free faces can set its gap. The melt's height is fixed by an assumed volume for each oxide, which the added thickness mostly repeats.", "note": "This is one small glass. Its step scatters from glass to glass by 0.6 to 1.2 V, depending on the layer, so only the mean of many is a prediction. A state's shares are as our DFT code divides it among the atoms, and another division would give other shares.", "caution": "Some of these results are doubtful; see the notes after them.", "zero_of_the_shifts": "The blank only adds HfO₂ to HfO₂, which should shift nothing, yet its vacuum step lies 0.26 ± 0.05 V from that of the stack with no layer, for an unknown cause. So the zero of these shifts is unsure by about that much, and those from the blank were mostly more negative than the measured ones.", "threshold_shift_of_all_cells_V": {"mean": -0.295, "standard_error": 0.077, "cells": 128, "mean_from_the_stack_with_no_layer": -0.03}, "r2SCAN": {"vacuum_step_hafnia_less_silica_eV": -0.445, "slab_gap_eV": 4.21, "highest_filled_state_shares": {"Si": 0.0, "O": 0.95, "Hf": 0.05, "Tm": 0.0, "Tb": 0.0}, "lowest_empty_state_shares": {"Si": 0.02, "O": 0.55, "Hf": 0.33, "Tm": 0.06, "Tb": 0.04}, "threshold_shift_V": -0.973, "largest_force_left_eV_per_angstrom": 0.5, "dopants": {"Tb": {"effective_coordination_number": 4.8, "oxygen_bond_angstrom": 2.25, "share_of_its_oxygens_on_Si": 0.44, "share_of_its_oxygens_on_Hf": 0.5}, "Tm": {"effective_coordination_number": 5.26, "oxygen_bond_angstrom": 2.216, "share_of_its_oxygens_on_Si": 0.43, "share_of_its_oxygens_on_Hf": 0.62}}, "Si_O_Si_bridges": 42, "oxygens_on_one_Si": 12, "O_O_bonds": 0}, "structure_from_the_learned_potentials": {"cell_angstrom": [10.5, 10.5, 29.0], "elements": "Si O O Si Si Si Si O O Si Si O Si O O O O O O Si O O Si O O O O Si O Si O Si O O O O O O Si O O O Si O Si O Si Si O Si O Si Si O O Si O O O O O O O Si O Si O O O O O O O O O Hf Hf Hf O O O Hf O Hf O Hf O Hf Hf Hf O O O Hf O O Hf Hf O O Hf Hf O O O Hf O O Hf O O Hf O O O O O Hf Hf O O Hf O O Hf O O Hf Hf O O O O O O O O O O O Hf O O O O Tm O O O Tb Tm O O Tb O O Tb O O Tb Tm O O Tm", "tags": "00011000001101010111011001100101111101110100111110001101111001001010101012121222221222212211211211212121112211121121212211221222211121121121112211111111111111111111", "positions_angstrom": [[0.76, 0.581, 5.791], [4.452, 4.374, 7.957], [8.65, 3.185, 6.68], [2.187, 4.531, 11.712], [9.981, 5.29, 10.188], [4.683, 7.5, 6.49], [5.706, 1.906, 5.883], [0.191, 9.733, 6.497], [2.17, 0.05, 5.138], [8.631, 1.666, 6.091], [6.13, 7.03, 10.347], [4.516, 7.256, 10.245], [9.533, 9.768, 7.64], [8.855, 4.523, 16.062], [4.379, 6.017, 5.877], [0.766, 4.673, 10.956], [1.183, 1.844, 6.716], [2.377, 0.166, 11.535], [8.728, 5.234, 11.208], [7.756, 1.716, 11.931], [5.341, 3.475, 5.618], [5.734, 10.004, 9.023], [7.389, 4.712, 11.94], [3.704, 10.429, 7.393], [3.813, 7.754, 7.846], [4.972, 10.042, 11.538], [10.266, 6.902, 9.881], [9.352, 4.511, 7.284], [2.787, 3.875, 5.98], [10.33, 4.811, 15.458], [4.206, 8.718, 5.5], [3.594, 2.716, 13.442], [10.273, 9.542, 9.106], [7.269, 5.11, 13.477], [7.442, 1.014, 13.378], [7.302, 0.614, 10.788], [7.197, 1.58, 5.34], [6.805, 8.407, 10.922], [3.185, 4.394, 9.026], [6.162, 5.732, 11.343], [8.646, 0.603, 7.333], [3.394, 4.151, 10.614], [1.56, 3.396, 6.927], [2.054, 3.38, 8.472], [3.218, 7.32, 9.243], [2.603, 5.867, 12.53], [0.451, 8.395, 10.06], [3.856, 0.716, 11.266], [2.052, 8.305, 9.728], [7.62, 7.162, 7.639], [9.89, 1.242, 5.097], [4.726, 0.668, 8.423], [6.275, 9.908, 10.551], [4.337, 1.803, 12.337], [8.622, 8.436, 7.636], [1.499, 9.737, 12.552], [7.006, 6.673, 9.054], [3.998, 1.278, 9.736], [7.005, 3.168, 11.631], [9.582, 4.357, 8.88], [0.354, 4.46, 6.648], [0.422, 8.9, 11.623], [4.675, 0.869, 5.163], [4.265, 4.461, 6.332], [0.83, 0.137, 13.72], [3.661, 10.243, 5.768], [2.538, 5.883, 9.001], [8.454, 5.859, 7.055], [10.098, 6.108, 14.503], [5.608, 1.663, 7.5], [9.322, 2.038, 11.955], [6.298, 7.531, 6.752], [10.097, 5.397, 20.226], [6.522, 1.609, 23.9], [4.424, 8.6, 20.171], [5.084, 1.608, 22.374], [5.718, 1.604, 17.983], [10.34, 5.103, 22.37], [6.197, 10.357, 22.088], [8.967, 5.102, 23.838], [3.671, 6.863, 21.895], [10.334, 1.607, 22.372], [0.421, 3.422, 14.856], [5.082, 8.609, 22.38], [3.669, 10.361, 21.892], [7.67, 10.356, 23.472], [8.929, 3.348, 21.887], [3.573, 6.745, 19.798], [7.672, 6.856, 23.473], [7.673, 3.353, 23.47], [4.491, 3.377, 18.002], [2.328, 5.05, 20.072], [3.711, 8.613, 23.852], [0.794, 5.154, 18.697], [6.806, 3.365, 17.494], [8.923, 6.858, 21.888], [3.611, 10.448, 19.742], [8.836, 10.328, 19.827], [1.27, 8.608, 23.9], [10.121, 3.242, 18.31], [2.42, 6.858, 23.477], [8.637, 2.803, 17.169], [6.206, 3.356, 22.079], [10.147, 1.33, 20.238], [8.997, 1.311, 15.966], [3.453, 3.366, 19.777], [0.956, 3.355, 22.079], [6.528, 5.104, 23.9], [0.926, 1.5, 18.689], [6.352, 0.567, 16.328], [6.445, 6.115, 16.497], [2.422, 3.355, 23.474], [4.468, 6.596, 17.982], [7.857, 8.757, 18.911], [0.949, 6.857, 22.086], [1.888, 7.074, 18.772], [0.947, 10.359, 22.086], [8.758, 6.957, 19.718], [2.418, 10.359, 23.476], [8.963, 8.608, 23.843], [10.108, 8.639, 20.219], [4.828, 7.333, 16.064], [3.713, 1.608, 23.849], [3.678, 3.354, 21.891], [5.912, 5.07, 18.191], [6.198, 6.858, 22.089], [1.276, 5.105, 23.9], [10.334, 8.608, 22.372], [5.089, 5.105, 22.376], [9.92, 6.848, 18.058], [7.669, 1.094, 18.603], [7.366, 5.689, 19.27], [8.919, 10.358, 21.886], [4.86, 5.071, 20.129], [5.002, 1.599, 20.082], [6.523, 8.607, 23.903], [2.4, 1.641, 20.069], [4.424, 9.213, 15.619], [1.27, 1.611, 23.901], [4.135, 0.413, 17.874], [0.663, 8.524, 18.126], [1.98, 3.388, 18.298], [3.716, 5.106, 23.845], [8.963, 1.602, 23.845], [5.843, 7.396, 14.217], [7.826, 6.53, 14.957], [7.845, 8.734, 15.295], [3.217, 1.829, 14.744], [1.32, 8.53, 16.223], [2.522, 10.316, 15.577], [8.12, 10.022, 16.932], [1.447, 1.368, 16.698], [1.869, 9.95, 18.906], [6.223, 9.895, 14.412], [2.204, 3.253, 12.725], [3.527, 6.27, 15.114], [1.621, 7.059, 14.5], [4.504, 3.926, 13.912], [1.062, 5.181, 16.489], [9.855, 1.648, 13.971], [2.265, 3.209, 16.19], [2.429, 8.775, 13.463], [9.995, 10.298, 18.079], [4.725, 5.844, 13.225]]}, "structure_after_r2SCAN": {"cell_angstrom": [10.5, 10.5, 29.0], "elements": "Si O O Si Si Si Si O O Si Si O Si O O O O O O Si O O Si O O O O Si O Si O Si O O O O O O Si O O O Si O Si O Si Si O Si O Si Si O O Si O O O O O O O Si O Si O O O O O O O O O Hf Hf Hf O O O Hf O Hf O Hf O Hf Hf Hf O O O Hf O O Hf Hf O O Hf Hf O O O Hf O O Hf O O Hf O O O O O Hf Hf O O Hf O O Hf O O Hf Hf O O O O O O O O O O O Hf O O O O Tm O O O Tb Tm O O Tb O O Tb O O Tb Tm O O Tm", "tags": "00011000001101010111011001100101111101110100111110001101111001001010101012121222221222212211211211212121112211121121212211221222211121121121112211111111111111111111", "positions_angstrom": [[0.76, 0.581, 5.791], [4.452, 4.374, 7.957], [8.65, 3.185, 6.68], [2.021, 4.467, 11.684], [9.918, 5.302, 10.18], [4.683, 7.5, 6.49], [5.706, 1.906, 5.883], [0.191, 9.733, 6.497], [2.17, 0.05, 5.138], [8.631, 1.666, 6.091], [6.114, 7.086, 10.337], [4.476, 7.299, 10.281], [9.533, 9.768, 7.64], [8.703, 4.896, 15.872], [4.379, 6.017, 5.877], [0.624, 4.517, 10.904], [1.183, 1.844, 6.716], [2.358, 0.2, 11.359], [8.635, 5.325, 11.15], [7.67, 1.763, 11.999], [5.341, 3.475, 5.618], [5.738, 10.015, 9.024], [7.328, 4.768, 11.926], [3.704, 10.429, 7.393], [3.813, 7.754, 7.846], [4.992, 10.11, 11.518], [10.274, 6.901, 9.879], [9.352, 4.511, 7.284], [2.787, 3.875, 5.98], [10.173, 5.236, 15.286], [4.206, 8.718, 5.5], [3.522, 2.818, 13.418], [10.262, 9.553, 9.098], [7.287, 5.193, 13.444], [6.977, 1.055, 13.253], [7.369, 0.675, 10.74], [7.197, 1.58, 5.34], [6.805, 8.458, 10.894], [3.178, 4.394, 9.034], [6.102, 5.786, 11.317], [8.646, 0.603, 7.333], [3.306, 4.147, 10.636], [1.56, 3.396, 6.927], [2.054, 3.38, 8.472], [3.196, 7.332, 9.239], [2.291, 5.854, 12.438], [0.431, 8.407, 10.06], [3.843, 0.758, 11.243], [2.026, 8.311, 9.703], [7.62, 7.162, 7.639], [9.89, 1.242, 5.097], [4.726, 0.668, 8.423], [6.321, 9.983, 10.546], [4.207, 1.722, 12.461], [8.622, 8.436, 7.636], [1.594, 9.743, 12.438], [6.974, 6.702, 9.045], [4.043, 1.345, 9.728], [6.994, 3.227, 11.572], [9.582, 4.357, 8.88], [0.354, 4.46, 6.648], [0.388, 8.96, 11.601], [4.675, 0.869, 5.163], [4.265, 4.461, 6.332], [1.056, 0.1, 13.705], [3.661, 10.243, 5.768], [2.543, 5.885, 8.994], [8.454, 5.859, 7.055], [9.896, 6.539, 14.358], [5.608, 1.663, 7.5], [9.238, 2.032, 12.206], [6.298, 7.531, 6.752], [9.73, 5.758, 20.019], [6.155, 1.973, 23.685], [4.088, 8.963, 19.948], [4.717, 1.972, 22.159], [5.463, 1.942, 17.691], [9.973, 5.468, 22.155], [5.83, 10.721, 21.872], [8.6, 5.466, 23.623], [3.304, 7.228, 21.68], [9.967, 1.972, 22.156], [0.435, 3.97, 14.646], [4.715, 8.973, 22.165], [3.302, 10.725, 21.677], [7.303, 10.72, 23.257], [8.562, 3.712, 21.672], [3.268, 7.089, 19.588], [7.305, 7.22, 23.257], [7.306, 3.717, 23.255], [4.122, 3.719, 17.705], [2.013, 5.423, 19.894], [3.344, 8.977, 23.637], [0.469, 5.551, 18.539], [6.522, 3.708, 17.287], [8.555, 7.222, 21.672], [3.291, 10.821, 19.533], [8.513, 10.704, 19.589], [0.903, 8.972, 23.684], [9.762, 3.599, 18.094], [2.053, 7.222, 23.262], [8.35, 3.181, 16.869], [5.838, 3.72, 21.864], [9.817, 1.694, 20.016], [8.843, 1.715, 15.646], [3.131, 3.715, 19.57], [0.589, 3.72, 21.864], [6.161, 5.468, 23.685], [0.562, 1.911, 18.444], [6.046, 0.905, 16.08], [6.245, 6.383, 16.374], [2.054, 3.72, 23.258], [4.131, 6.839, 17.766], [7.577, 9.124, 18.636], [0.582, 7.222, 21.871], [1.556, 7.491, 18.677], [0.58, 10.723, 21.871], [8.409, 7.342, 19.506], [2.05, 10.723, 23.261], [8.596, 8.972, 23.627], [9.783, 9.026, 20.003], [4.59, 7.458, 15.843], [3.346, 1.972, 23.633], [3.311, 3.718, 21.676], [5.623, 5.377, 18.024], [5.83, 7.223, 21.873], [0.909, 5.469, 23.684], [9.967, 8.973, 22.157], [4.722, 5.469, 22.16], [9.597, 7.205, 17.857], [7.364, 1.43, 18.337], [6.995, 6.09, 19.147], [8.552, 10.723, 21.67], [4.526, 5.377, 19.922], [4.657, 1.959, 19.84], [6.156, 8.971, 23.687], [2.063, 1.973, 19.811], [4.136, 9.331, 15.54], [0.903, 1.975, 23.686], [3.894, 0.719, 17.657], [0.328, 8.871, 17.935], [1.63, 3.788, 18.157], [3.349, 5.471, 23.629], [8.596, 1.967, 23.63], [5.583, 7.527, 14.009], [7.613, 6.803, 14.789], [7.514, 8.983, 15.12], [3.196, 2.182, 14.858], [1.091, 8.857, 16.099], [2.466, 10.669, 15.955], [7.87, 10.418, 16.6], [1.168, 1.9, 16.449], [1.649, 10.348, 18.461], [5.812, 10.023, 14.143], [2.062, 3.159, 12.684], [3.274, 6.326, 14.975], [1.436, 7.406, 14.431], [4.374, 4.132, 13.553], [0.833, 5.646, 16.389], [10.355, 1.932, 14.01], [2.253, 3.76, 16.12], [2.58, 8.636, 13.046], [9.713, 10.688, 17.852], [4.375, 6.091, 12.929]]}, "notes_on_the_results": {"known_limit": "Where our DFT code holds a lanthanide's 4f shell in the core, it uses pslibrary's PAW files with an added f projector. That projector was set by agreement with VASP, so a repeat in VASP isn't wholly independent. "}, "run_times": ["melt and quench of 2 cells with the learned potential PET-MAD, 64 runs (164 atoms): 1,967 to 5,433 s each on 4 vCPUs (AMD EPYC, Intel Xeon).", "r²SCAN relaxation in our DFT code, 128 runs (164 atoms): 155 to 978 s each on 16 vCPUs (AMD EPYC, Intel Xeon).", "HSE06 single point in our DFT code, 4 runs (164 atoms): 608 to 1,750 s each on 16 vCPUs (AMD EPYC, Intel Xeon)."]}